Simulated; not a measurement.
{"formula": "Ba3In4O9", "space_group": "R32", "property": "electronic permittivity and Born charges", "method": {"name": "HSE06 perturbation theory, with the ions held, on the structure from r²SCAN", "program": "dft", "known_error": "In our tests of HSE06 on 19 crystals without moments, the electronic permittivity was typically 2% from the measured one, and at worst 35% too low."}, "notes": ["Those differ slightly, which adds to the error of any difference between the runs, and can by itself fail a check.", "The indices and the reflectance, at normal incidence, hold well below the gap and above the vibrations, and the polarisability is by Clausius and Mossotti's relation. A single permittivity is a mean over directions, and the single index and the reflectance follow from the mean electronic permittivity. The principal indices are listed lowest first, and the birefringence is their spread.", "Tensors have x along a and y in the plane of a and b, and a Born tensor is that of the atom at its site's listed position, with a row for each direction of the field. An element's sites are numbered in the structure's order.", "The structure's stability wasn't tested in HSE06.", "The remaining notes are on the crystal's structure and ground state.", "The gap of an oxide of Zn, Cd, In or tetravalent Sn in r²SCAN is often half the real one."], "caution": "Some of these results are doubtful; see the notes after them.", "values": {"electronic_permittivity": 4.06, "refractive_index": 2.01, "principal_refractive_indices": [2.001, 2.001, 2.042], "birefringence": 0.042, "reflectance_below_the_gap": 0.113, "electronic_polarisability_Å3_per_formula_unit": 29.7, "electronic_permittivity_tensor": [[4.0, 0, 0], [0, 4.0, 0], [0, 0, 4.17]], "born_charges_e": [{"site": "Ba1", "mean": 2.8, "tensor": [[2.96, 0, 0], [0, 2.96, 0], [0, 0, 2.49]]}, {"site": "Ba2", "mean": 2.69, "tensor": [[2.82, 0, 0], [0, 2.82, 0], [0, 0, 2.44]]}, {"site": "In1", "mean": 3.23, "tensor": [[3.11, 0.07, 0], [-0.07, 3.11, 0], [0, 0, 3.47]]}, {"site": "In2", "mean": 3.38, "tensor": [[3.22, 0.09, 0], [-0.09, 3.22, 0], [0, 0, 3.72]]}, {"site": "O1", "mean": -2.46, "tensor": [[-2.07, 0, 0], [0, -2.8, -0.22], [0, -0.28, -2.52]]}, {"site": "O2", "mean": -2.34, "tensor": [[-2.56, -0.34, 0.28], [-0.33, -2.09, 0.24], [0.19, 0.23, -2.37]]}]}, "structure": {"cell": {"a": 5.91, "c": 24.476}, "sites": [["Ba", "3a", 0, 0, 0], ["Ba", "6c", 0, 0, 0.4196], ["In", "6c", 0, 0, 0.1593], ["In", "6c", 0, 0, 0.2822], ["O", "9d", 0.4595, 0, 0], ["O", "18f", 0.0129, 0.5396, 0.4434]], "relaxed_in": "r²SCAN", "starting_structure": "a calculated one, made by putting other elements into a structure from the Materials Project or the Crystallography Open Database and relaxing it with the learned potential PET-OMat"}, "ground_state": {"method": "r²SCAN", "program": "dft", "energy_above_hull_meV_per_atom": 18, "magnetic_order": "none"}, "notes_on_the_results": {"notes": ["The field's k-mesh was a little too coarse. So HSE06's response is corrected by two thirds of the change that r²SCAN shows from that mesh to a converged one, since HSE06's electronic permittivity changed by about that share in our tests. Uncorrected, the mean electronic permittivity is 4.03."]}, "run_times": {"this_property": ["HSE06 single point (16 atoms, 25 k-points): 17 s on 16 vCPUs (AMD EPYC).", "HSE06 DFPT permittivity and Born charges with their ground state (16 atoms, 25 k-points): 9.0 min on 16 vCPUs (AMD EPYC).", "r²SCAN DFPT permittivity and Born charges with their ground state (16 atoms, 25 k-points): 44 s on 16 vCPUs (AMD EPYC).", "r²SCAN DFPT permittivity and Born charges with their ground state (16 atoms, 108 k-points, further k-points of its own for the field's response): 25 s on 16 vCPUs (AMD EPYC).", "Together these used 2.8 vCPU-hours."]}}